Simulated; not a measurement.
{"formula": "BaLaBi2S6", "space_group": "P2_1/c", "property": "refractive index and optical absorption", "method": {"name": "r²SCAN with spin–orbit coupling, by independent particles, with the shift that would give HSE06's gap without the coupling, and without excitons, local fields or phonons", "program": "dft", "known_error": "In our tests it missed 15 measured gaps of compounds of Tl, Pb or Bi by 0.4 eV on average, mostly too low, and eight refractive indices were 4% too high."}, "notes": ["Each transition is smeared by 0.1 eV, which limits how well an onset is placed.", "Local fields, which are strong in a molecule or a molecular ion, would lower the index most along its bonds, and can halve the birefringence. r²SCAN misplaces the f levels of La, so the transitions from or to them are unreliable.", "The remaining notes are on the crystal's structure and ground state.", "Without spin–orbit coupling, the gap in r²SCAN+rVV10 of a compound of Pb, Bi or Po can be far wider than the real one, as it is in PbTe and Bi₂Te₃.", "With spin–orbit coupling a gap in r²SCAN+rVV10 is usually too narrow, so it needn't be nearer the real one than the gap without."], "caution": "Some of these results are doubtful; see the notes after them.", "structure": {"cell": {"a": 4.195, "b": 14.813, "c": 16.474, "beta": 92.64}, "sites": [["Ba", "4e", 0.2454, 0.2116, 0.3301], ["La", "4e", 0.2045, 0.1265, 0.5938], ["Bi", "4e", 0.2387, 0.6265, 0.47], ["Bi", "4e", 0.2597, 0.5207, 0.7003], ["S", "4e", 0.1811, 0.5383, 0.2029], ["S", "4e", 0.205, 0.084, 0.9104], ["S", "4e", 0.2504, 0.1689, 0.1311], ["S", "4e", 0.266, 0.7086, 0.0201], ["S", "4e", 0.2759, 0.6731, 0.7812], ["S", "4e", 0.3411, 0.0123, 0.4495]], "relaxed_in": "r²SCAN+rVV10", "starting_structure": "a calculated one from the Materials Project"}, "values": {"refractive_index_at_long_wavelengths": 3.08, "electronic_permittivity": 9.47, "refractive_index_at_589_nm": 3.66, "refractive_index_at_589_nm_by_polarisation": {"along b": 3.29, "perpendicular to the ab plane": 3.71, "along a": 3.96}, "birefringence_at_long_wavelengths": 0.333, "birefringence_at_589_nm": 0.669, "abbe_number": null, "onset_of_direct_absorption_at_1_per_μm_eV": 1.56, "onset_above_band_gap_eV": 0.55, "onset_of_direct_absorption_at_10_per_μm_eV": 2.18, "direct_absorption_at_589_nm_per_μm": 8.9, "efficiency_of_an_ideal_solar_cell_0.5_μm_thick_by_direct_absorption_percent": 16.9}, "ground_state": {"method": "r²SCAN+rVV10", "program": "dft", "energy_above_hull_meV_per_atom": 0, "magnetic_order": "none"}, "notes_on_the_results": {"notes": ["Every transition is moved up by 0.34 eV, which without the coupling would make the least direct gap 1.92 eV, as in HSE06. The coupling narrows r²SCAN's least direct gap by 0.36 eV, to 1.22 eV, which the shift makes 1.56 eV. It narrows r²SCAN's band gap by 0.32 eV, and the same change turns the 1.33 eV in HSE06 into 1.02 eV.", "The absorption at 589 nm is rough: near that height above the edge, a sum on this k-mesh without the coupling is up to 40% off the converged absorption. The absorption that is given below without the coupling is the converged one.", "The polarisations' onsets lie close together: their spread, from where one reaches 1 per μm to where all do, is 0.05 eV.", "Up to 9 eV, the mean ε₂, smoothed, has a peak of 11 at 3.7 eV.", "Light of 589 nm lies above the direct gap, so the index there is the real part of a complex one, which we haven't tested and which can change fast with the wavelength. The mean index rises by 0.3801 from 656 to 486 nm, for an Abbe number of 7.0, which doesn't count, since the crystal absorbs at or near those wavelengths.", "Sunlight (AM1.5G) offers 47.4 mA/cm² above the band gap of 1.02 eV, of which a film 500 nm thick on a mirror, with no reflection at its front, absorbs 25.9 by direct transitions. With only the radiative loss of a perfect absorber with that gap, a film's efficiency would be 16.9%. With so indirect a gap a real film also absorbs with a phonon's help, as silicon does, and could be far more efficient.", "Without the coupling, by the same functional and shift, absorption would reach 1 per μm at 1.93 eV, which is 0.60 eV above its band gap of 1.33 eV; the spread between polarisations would be 0.28 eV; at 589 nm the absorption would be 2.7 per μm and the index 3.41; a film's efficiency would be 14.2%.", "The remaining notes are on the crystal's structure and ground state.", "The ground state's band edges weren't searched for again with spin–orbit coupling, so its gap with that may be too wide."]}, "run_times": {"this_property": ["r²SCAN single point (40 atoms, 8 k-points): 33 s on 4 vCPUs (AMD EPYC).", "r²SCAN single point (40 atoms, 40 k-points): 22 s on 16 vCPUs (AMD EPYC).", "r²SCAN single point with band energies, 3 runs (40 atoms, 28 k-points): from 25 s (bands at 20 k-points) to 80 s (bands at 79 k-points) on 16 vCPUs (AMD EPYC), summing to 2.4 min.", "HSE06 single point with band energies (40 atoms, 6 k-points, bands at 8 k-points): 92 s on 32 vCPUs (AMD EPYC).", "r²SCAN+SOC single point with band energies (40 atoms, 20 k-points, with a search for the band edges over many further k-points): 95 s on 16 vCPUs (AMD EPYC).", "r²SCAN+SOC single point with independent-particle optics (40 atoms, 12 k-points, 96-point k-mesh for the optics, 504 empty bands): 1.8 h on 32 vCPUs (AMD EPYC).", "r²SCAN single point with independent-particle optics, 2 runs (40 atoms, 252 empty bands): 8.1 min (12 k-points, 96-point k-mesh for the optics) and 57 min (36 k-points) on 16 vCPUs (AMD EPYC).", "Together these used 76 vCPU-hours."]}}